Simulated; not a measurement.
{"fragment": "CH3NHCH", "formula": "C2H5N", "face": "W(110)", "about": "Part of a network of reactions for the thermal atomic layer deposition of W on itself. The slab was cut from the crystal at rev-vdW-DF2's lattice (a = 3.172 Å), and is 6.7 Å thick, with its lowest 50% of atoms held. In rev-vdW-DF2's tests of this slab with Cl, CO and an adatom, a finer k-mesh than the energies' moved an energy of adsorption by up to 0.04 eV (2.1%), a wider cell (where the site was the same) by 0.010 eV (0.5%), and more held layers by 0.02 eV (0.8%), where the percentages are of those energies' mean size.", "method": "Plane-wave PAW DFT. rev-vdW-DF2 made the structures and vibrations, from starts that learned potentials proposed, and r²SCAN+rVV10, optB88-vdW and RPBE are single points on those structures. optB88-vdW is close kin to rev-vdW-DF2, so their agreement shows little, and RPBE has no dispersion, so it binds large fragments too weakly. A star marks what is adsorbed. Each fragment is alone in its cell on a clean face, where a film that grows is crowded and rough. Energies are electronic, with no zero-point energy unless they say so. The slab is W64, with its lowest 32 atoms held, in a cell of 1.14 nm² by 25 Å, with a dipole correction. Its k-mesh is 3×3 for structures and 3×3 for energies, which are extrapolated from a Gaussian smearing of 0.2 eV. Each energy had a search for lower electronic states. rev-vdW-DF2's also tested for a magnet, and the other methods have spin only where it found one. Free molecules and solids were relaxed in rev-vdW-DF2 too, in cells and meshes of their own, and each method has one cutoff for them and the slab. Atoms count as bonded within 1.22 times the sum of their covalent radii plus 0.1 Å, and hollows of different stacking aren't told apart. Wavenumbers are with the slab held still, so by the reduced mass the stretch of a bond to one of its atoms is too low, by up to about half where that atom is much the lighter.", "search": "The learned potential PET-MAD relaxed 112 starts, which were made by docking it at random sites. It then tried 64 changes to the lowest. Another learned potential relaxed 144 more starts. DFT relaxed 4 of the proposed structures.", "known_errors": ["Against 9 binding energies of H, O and small molecules on Ru, Rh and Ir, derived from measurements, the mean absolute error was 0.33 eV (29% of the mean size) in rev-vdW-DF2, 0.49 (43%) in r²SCAN+rVV10, 0.33 (29%) in optB88-vdW and 0.29 (25%) in RPBE. In rev-vdW-DF2, all of them were too strong. RPBE's error is mostly that of NH₃ and two alkanes, which it binds too weakly or not at all. In rev-vdW-DF2, 7 differences between them of over 0.2 eV (0.61 on average) were 25% off, and 100% had the right sign. So rev-vdW-DF2 missed our pass mark (0.2 eV and 25%, with differences under 50% off and 85% right in sign). Trends between faces are barely tested. No measured case had a halogen, a precursor or a large ligand, or was on Mo or a compound.", "A random 75 early fragments were searched again, about three times as hard and from another seed. In rev-vdW-DF2 that found a state over 0.1 eV lower (3% of a mean formation energy) in 6 of them, by at most 0.8 eV. The larger ones among them had had about 50 to 65 starts on PET-MAD, where later ones have 112."], "formation_energy_eV": {"reaction": "2 CH4(g) + NH3(g) → CH3NHCH* + 3 H2(g)", "rev-vdW-DF2": 0.77, "r²SCAN+rVV10": 0.83, "optB88-vdW": 0.83, "RPBE": 1.94, "range": "1.17 eV, 107% of their mean size (0.06 eV without RPBE)", "signs": "agree"}, "in_rev-vdW-DF2": {"bonded": "C to 3 W; N to 1 W", "bonds_to_the_slab_Å": {"C1–W(s)": [2.13, 2.25, 2.36], "N3–W(s)": [2.22]}, "own_bonds_Å": {"C1–H2": 1.14, "C1–N3": 1.47, "N3–H4": 1.02, "N3–C5": 1.48, "C5–H6": 1.1, "C5–H7": 1.1, "C5–H8": 1.1}, "bader_charge_e": -0.71, "bader_charges_e": {"C1": -0.45, "H2": 0.0, "N3": -1.03, "H4": 0.38, "C5": 0.3, "H6": 0.04, "H7": 0.02, "H8": 0.03}, "work_function_eV": {"clean": 5.02, "with_it": 4.27}, "d_band_centre_of_the_bonded_atoms_when_clean_eV": 0.0, "largest_move_of_a_slab_atom_Å": 0.1, "wavenumbers_cm-1": "86 137 213 252 293 361 389 524 609 819 931 1048 1093 1110 1204 1361 1387 1431 1437 2524 2928 3008 3040 3355", "poses_and_their_eV_above_it_on_the_structures_mesh": [["C to 3 W; N to 1 W", 0.0], ["C to 3 W; H to 1 W; N to 1 W", 0.02], ["C to 3 W; N to 1 W", 0.07], ["C to 3 W; N to 1 W", 0.11]], "structure_Å": "C1 0.00 0.00 1.54; H2 -0.75 0.70 2.05; N3 -0.06 -1.30 2.22; H4 0.87 -1.59 2.54; C5 -1.06 -1.48 3.29; H6 -1.07 -2.54 3.58; H7 -0.80 -0.86 4.17; H8 -2.04 -1.20 2.91; W(s) -0.45 -1.82 0.10; W(s) -1.45 0.79 0.01; W(s) 1.38 0.73 0.09"}, "run_times": ["a search for a fragment's poses with the learned potential PET-MAD (72 atoms): 257 s on 16 vCPUs (AMD EPYC).", "relaxations with a learned potential, and not DFT (72 atoms): 17 s on one shared H100.", "rev-vdW-DF2 relaxation of a slab, 5 runs (64 to 72 atoms): 78 to 393 s each on 16 vCPUs (AMD EPYC, Intel Xeon).", "rev-vdW-DF2 single point on a slab, with a search for lower electronic states, 3 runs (64 to 72 atoms): 122 to 514 s each on 16 vCPUs (AMD EPYC, Intel Xeon).", "r²SCAN+rVV10 single point on a slab, with a search for lower electronic states, 2 runs (64 to 72 atoms): 151 to 463 s each on 16 vCPUs (AMD EPYC, Intel Xeon).", "optB88-vdW single point on a slab, with a search for lower electronic states, 2 runs (64 to 72 atoms): 45 to 106 s each on 16 vCPUs (AMD EPYC).", "RPBE single point on a slab, with a search for lower electronic states, 2 runs (64 to 72 atoms): 29 to 144 s each on 16 vCPUs (AMD EPYC, Intel Xeon).", "rev-vdW-DF2 force constants of an adsorbate by finite differences in the DFT code, 2 runs (72 atoms): 722 to 725 s each on 16 vCPUs (AMD EPYC)."]}